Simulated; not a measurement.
{"formula": "SbAsSe3", "space_group": "Pnma", "property": "spin–orbit splittings at the band edges", "method": {"name": "r²SCAN with spin–orbit coupling", "program": "dft", "known_error": "In our tests on 11 semiconductors with no atom heavier than tellurium, r²SCAN's split-off energies were typically 5% under the measured ones (in Carrier and Wei, arXiv:cond-mat/0403409), while its gaps are usually too narrow, and its spin splittings have had only one test against measurement (Sakano et al., arXiv:1205.3005)."}, "notes": ["The bands, and so the gap, were made self-consistent with spin–orbit coupling, with no atom moved.", "The crystal has an inversion, which with time reversal keeps every level twofold, so no band's spins are split.", "Coordinates of k are in the reciprocal axes of the conventional cell.", "The remaining notes are on the crystal's structure and ground state.", "Without spin–orbit coupling, a narrow gap in r²SCAN+rVV10 of a compound of Sb, Te, Hg or Tl can be too wide as well as too narrow."], "structure": {"cell": {"a": 9.62, "b": 3.873, "c": 13.865}, "sites": [["Sb", "4c", 0.0292, 0.25, 0.1361], ["As", "4c", 0.147, 0.25, 0.5549], ["Se", "4c", 0.1656, 0.25, 0.9725], ["Se", "4c", 0.2992, 0.25, 0.71], ["Se", "4c", 0.5021, 0.25, 0.1199]], "relaxed_in": "r²SCAN+rVV10", "starting_structure": "a calculated one from the Alexandria database"}, "values": {"r²SCAN_gap_without_the_coupling_eV": 0.68, "r²SCAN_gap_with_the_coupling_eV": 0.64, "valence_top_at": "near k = (0.3, 0, 0)", "conduction_bottom_at": "near k = (0.45, 0, 0)", "valence_spin_splitting_meV": 0, "valence_spin_splitting_coefficient_α_eV_Å": 0, "conduction_spin_splitting_meV": 0, "conduction_spin_splitting_coefficient_α_eV_Å": 0}, "ground_state": {"method": "r²SCAN+rVV10", "program": "dft", "energy_above_hull_meV_per_atom": 14, "magnetic_order": "none"}, "notes_on_the_results": {"notes": ["Without the coupling, neither edge is a threefold level that lies clear of the other bands, so no split-off energy is given."]}, "run_times": {"this_property": ["r²SCAN single point, 2 runs (20 atoms): 27 s (20 k-points) and 35 s (72 k-points) on 4 vCPUs (AMD EPYC).", "r²SCAN single point with band energies, 4 runs (20 atoms, 48 k-points): from 11 s (bands at 12 k-points) to 20 s (bands at 75 k-points) on 16 vCPUs, summing to 62 s.", "r²SCAN single point with band energies (20 atoms, 48 k-points, bands at 7 k-points): 32 s on 4 vCPUs (AMD EPYC).", "r²SCAN+SOC single point with band energies (20 atoms, 36 k-points, with a search for the band edges): 46 min on 16 vCPUs (Intel Xeon).", "Together these used 13 vCPU-hours."]}}